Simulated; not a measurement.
{"formula": "BaCrO4", "space_group": "Pnma", "property": "elastic stiffness", "method": {"name": "r²SCAN, from the stresses under strains of about 1% with the atoms relaxed, at 0 K", "program": "dft", "known_error": "In our tests of r²SCAN on semiconductors and insulators without moments, the bulk modulus was typically 6% from the measured one (167 crystals), and the shear modulus 4%, mostly too high (57)."}, "notes": ["The constants are the independent ones, in Voigt's notation, with x along a and y in the plane of a and b.", "The first three moduli are a polycrystal's, as Hill's means of Reuss's and Voigt's bounds, and they give the sound speeds and the Debye temperature. The hydrostatic bulk modulus is a single crystal's, in the limit of zero pressure. The minimum conductivity is Cahill's estimate of what vibrations alone would carry in the same solid fully disordered, at high temperature, and isn't the crystal's.", "An elastically stable crystal can still have unstable vibrations.", "The remaining notes are on the crystal's structure and ground state.", "In a chromate or an alkali metal's vanadate, the gap in r²SCAN can be too wide, as four were by 15 to 23% in our tests."], "caution": "Some of these results are doubtful; see the notes after them.", "structure": {"cell": {"a": 9.104, "b": 5.534, "c": 7.335}, "sites": [["Ba", "4c", 0.1836, 0.25, 0.1558], ["Cr", "4c", 0.058, 0.25, 0.6938], ["O", "4c", 0.1824, 0.25, 0.5335], ["O", "4c", 0.3908, 0.25, 0.8858], ["O", "8d", 0.0815, 0.0092, 0.8222]], "relaxed_in": "r²SCAN", "starting_structure": "a calculated one from the Materials Project"}, "values": {"bulk_modulus_GPa": 54.7, "shear_modulus_GPa": 13.2, "young_modulus_GPa": 36.7, "poisson_ratio": 0.39, "elastically_stable": true, "elastic_constants_GPa": {"C11": 91.8, "C12": 47.9, "C13": 39.4, "C22": 73.6, "C23": 26.5, "C33": 107, "C44": 1.5, "C55": 29.2, "C66": 18.0}, "density_g_per_cm3": 4.55, "hydrostatic_bulk_modulus_GPa": 53.9, "bulk_modulus_bounds_GPa": [53.9, 55.5], "shear_modulus_bounds_GPa": [6.1, 20.3], "universal_anisotropy_index": 12, "bulk_over_shear_modulus": 4.15, "young_moduli_along_x_y_z_GPa": [55.6, 48.2, 89.3], "linear_compressibilities_along_x_y_z_per_TPa": [3.66, 9.14, 5.74], "longitudinal_sound_speed_km_per_s": 3.99, "transverse_sound_speed_km_per_s": 1.7, "mean_sound_speed_km_per_s": 1.92, "debye_temperature_K": 230, "minimum_lattice_thermal_conductivity_W_per_m_K": 0.66}, "measured": ["Measured: bulk modulus 53 GPa (high-pressure X-ray diffraction in methanol-ethanol).", "Measured: density 4.498 g/cm³ (orthorhombic, barite type).", "Measured: density 4.5 g/cm³ (288 K, printed as specific gravity).", "Measured: density 4.498 g/cm³ (orthorhombic, 288 K)."], "ground_state": {"method": "r²SCAN", "program": "dft", "energy_above_hull_meV_per_atom": 0, "magnetic_order": "none"}, "notes_on_the_results": {"notes": ["The crystal is so anisotropic that its polycrystal's shear modulus, and what follows from that, is only a rough guide.", "Its softest strain costs so little that a small error could make it unstable, so the shear modulus, and all that follows from that, is rough."]}, "run_times": {"this_property": ["r²SCAN relaxation in a fixed cell for the elastic constants, 5 runs (24 atoms, 48 k-points): from 38 s to 1.7 min (both of those: 6 steps) on 4 vCPUs, summing to 5.0 min.", "r²SCAN relaxation in a fixed cell for the elastic constants, 2 runs (24 atoms, 48 k-points, 6 steps): 19 to 20 s each on 16 vCPUs (AMD EPYC).", "Together these used 31 vCPU-minutes."]}}